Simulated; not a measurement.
{"formula": "Y2Au3InAl4", "space_group": "P-4m2", "property": "optical response and colour of a metal", "method": {"name": "r²SCAN", "program": "dft", "known_error": "In our tests on 21 metals, its reflectance near 633 nm missed the measured one by 4 percentage points in the median, but by 19 to 28 in copper, TiN and AuAl₂, and in an earlier test by 38 in VN."}, "notes": ["The spectrum is that of independent particles, without local fields or spin–orbit coupling. The free electrons' damping isn't calculated, but taken as 0.1 eV. The transitions between bands are smeared by 0.1 eV, and their lifetimes, which would smooth peaks and dips, are left out.", "A reflectance is a flat surface's at normal incidence, and the colour is that of its mirror reflection in daylight. They and ε are means over polarisations. The film is free-standing and has that mean ε, and the sunlight is AM1.5G. The sphere is far smaller than the wavelength, and a value for a range is a mean over photon energy. The dip is the lowest clear local minimum from 390 to 750 nm, and its place is only rough.", "r²SCAN puts the filled d bands of Au too high, so any transitions from them begin too low, in a true metal by some tenths of an eV.", "The lowest plasmon is taken as the first energy at which ε₁ rises through zero with an ε₂ under 2, or under 5 if that zero is sharp. The strongest peak of energy loss can lie far higher. Over 8 eV ε₁ often grazes zero, so the plasmon can be many eV wide, and another zero could have counted. Its energy hasn't been tested against measurement."], "structure": {"cell": {"a": 4.27, "c": 10.965}, "sites": [["Y", "2g", 0, 0.5, 0.2573], ["Au", "1a", 0, 0, 0], ["Au", "2g", 0, 0.5, 0.6299], ["In", "1b", 0.5, 0.5, 0], ["Al", "1c", 0.5, 0.5, 0.5], ["Al", "1d", 0, 0, 0.5], ["Al", "2g", 0, 0.5, 0.8514]], "relaxed_in": "r²SCAN", "starting_structure": "a calculated one from the Alexandria database"}, "values": {"unscreened_plasma_energy_of_free_electrons_eV": 5.04, "least_unscreened_plasma_energy_over_polarisations_eV": 3.68, "polarisation_of_plasmon_and_onset": "across c", "lowest_plasmon_eV": 13.61, "interband_onset_eV": null, "reflectance_percent": {"450 nm": 48, "550 nm": 49, "633 nm": 47, "650 nm": 47}, "permittivity_at_633_nm": {"ε1": 2.0, "ε2": 15}, "dip_in_reflectance": {"wavelength_nm": 620, "reflectance_percent": 46}, "interband_ε2": {"0.5 eV": 62, "0.75 eV": 37, "1 eV": 23, "1.25 eV": 16, "1.5 eV": 13, "2 eV": 15, "3 eV": 14, "5 eV": 6.3}, "colour_CIELAB": {"L*": 75, "a*": -3, "b*": 0, "C*": 3}, "sunlight_absorbed_by_an_opaque_piece_percent": 42, "daylight_through_a_10_nm_film_percent": 26, "width_of_hyperbolic_range_eV": 0.0, "absorption_of_a_small_sphere_in_water_um2_per_um3": {"400 to 700 nm": 16, "700 to 1350 nm": 7.8}, "mean_interband_ε2_from_800_to_2500_nm": 27}, "ground_state": {"method": "r²SCAN", "program": "dft", "energy_above_hull_meV_per_atom": 21, "magnetic_order": "none"}, "notes_on_the_results": {"notes": ["The free electrons' plasma energy is 5.04 eV (5.6 across c and 3.7 along c). The plasmon is given for light polarised across c, where the crystal conducts best. That polarisation's ε₁ first rises through zero at 1.80 eV, but with an ε₂ of 14 that is too damped to count as a plasmon. The lowest zero that is sharp, or has little loss, is the plasmon at 13.61 eV.", "Up to 8 eV, the mean ε₂ of the transitions between bands has a local peak of 18 at 2.4 eV. For light polarised across c, the ε₂ of the transitions between bands is already over 1 at 0.3 eV, the lowest energy that is looked at, so no onset is given. A clear window, in which it stays under 1 just above the plasmon, is looked for only where the plasmon lies under 5 eV.", "At 633 nm, depending on the polarisation, it reflects 44% across c and 52% along c, a contrast of 8 points.", "The absorption of a small sphere of it in water has no strong, clear peak between 0.5 and 5 eV, but rises to 81 μm² per μm³ by 5 eV. The sphere's plasmon needs ε₁ near −3.5 and a small ε₂.", "From 2.44 eV to 2.71 eV, ε₁ is negative for one polarisation and positive for another, and that is the widest of several such stretches. But to count as hyperbolic it has to be larger in size than ε₂ in both, and no such range is 0.05 eV wide. Within that stretch it comes nearest at 2.46 eV, where ε is −0.47 + 18i across c and 0.48 + 18i along c."]}, "run_times": {"this_property": ["r²SCAN single point with independent-particle optics (10 atoms, 294 k-points, 147-point k-mesh for the optics, 122 bands, k·p interpolation between the k-points): 76 s on 4 vCPUs (AMD EPYC)."]}}